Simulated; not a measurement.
{"material": "amorphous In₈₂W₁₈ oxide", "nominal_atomic_percent": {"In": 29.6, "O": 63.9, "W": 6.5}, "how_its_cells_were_made": "The learned potential PET-MAD-S 1.6 cooled 6 melts of about 101 atoms (starting temperature 3000 to 3600 K) at 65 to 210 K/ps, with its pressure corrected to DFT's, to 45% of their starting temperature, and then to 300 K in a few ps. VASP, in r²SCAN+rVV10 without spin, then relaxed each glass's atoms and volume at 0 K. Springs kept the hot anions from pairing. So fast a quench leaves more disorder than a real glass has, and the composition may really crystallise or unmix.", "remarks": ["Some of these results are doubtful; see the notes after them."], "cell": "Number 4 of 5. One cell's values scatter about the glass's.", "atoms_in_the_cell": {"In": 30, "O": 66, "W": 7}, "structure": {"method": "A learned potential's quench, last relaxed in r²SCAN+rVV10 by our DFT code.", "cubic_cell_side_angstrom": 11.064, "positions_angstrom": {"In": [[9.83, 5.0, 8.29], [1.76, 2.86, 8.83], [10.68, 2.11, 6.31], [7.6, 2.44, 7.88], [4.74, 10.91, 1.8], [4.58, 8.15, 9.96], [5.24, 1.94, 9.98], [2.01, 6.25, 8.96], [3.01, 3.46, 0.75], [6.26, 5.27, 10.65], [6.7, 6.86, 7.33], [9.49, 3.16, 0.22], [8.65, 5.87, 2.01], [1.25, 5.12, 6.15], [6.29, 3.31, 2.17], [2.74, 8.65, 6.98], [6.21, 10.08, 7.88], [10.39, 0.18, 8.91], [10.72, 8.24, 3.28], [7.88, 8.7, 4.66], [2.31, 11.02, 4.05], [4.42, 4.6, 7.72], [3.14, 0.98, 6.99], [0.66, 4.3, 2.87], [10.21, 8.07, 7.02], [3.3, 3.38, 4.38], [5.83, 5.85, 4.27], [3.1, 7.04, 1.45], [6.47, 7.97, 1.73], [0.44, 6.39, 0.36]], "O": [[8.62, 4.08, 6.62], [3.9, 6.7, 3.41], [1.04, 7.96, 7.86], [0.99, 7.61, 1.92], [5.68, 5.43, 6.27], [8.09, 4.06, 3.82], [6.64, 5.92, 2.38], [3.7, 10.14, 10.75], [9.44, 9.38, 8.5], [2.23, 8.83, 4.0], [9.93, 8.81, 5.13], [0.95, 10.67, 10.18], [4.36, 8.12, 5.73], [5.78, 1.4, 3.05], [10.22, 7.69, 10.49], [7.75, 4.12, 0.89], [9.34, 1.06, 10.68], [0.76, 1.33, 4.44], [8.84, 3.57, 9.36], [7.97, 6.42, 5.22], [5.1, 4.01, 3.68], [2.01, 5.02, 4.33], [3.36, 1.28, 9.09], [9.24, 1.22, 7.5], [10.66, 3.74, 4.89], [10.41, 2.36, 2.11], [10.16, 5.91, 3.69], [5.45, 6.23, 8.91], [3.07, 3.19, 6.73], [8.61, 0.46, 2.24], [5.06, 0.08, 6.48], [10.84, 10.38, 2.94], [0.31, 5.31, 9.66], [8.63, 6.86, 8.38], [5.96, 3.48, 8.74], [2.87, 6.11, 7.1], [4.45, 10.36, 3.86], [0.89, 1.17, 7.77], [7.84, 6.88, 0.03], [6.54, 10.05, 1.09], [3.75, 1.42, 4.84], [9.24, 1.25, 4.66], [6.78, 8.67, 9.47], [7.22, 8.71, 6.67], [4.31, 9.14, 8.23], [0.38, 3.77, 7.51], [10.42, 6.04, 6.43], [2.19, 0.0, 1.74], [4.25, 8.8, 1.99], [2.24, 2.88, 2.63], [2.57, 7.46, 10.49], [5.1, 6.91, 0.46], [5.07, 3.79, 0.46], [8.7, 9.69, 10.99], [6.68, 0.73, 8.95], [10.34, 4.85, 1.24], [1.59, 2.14, 10.85], [2.03, 5.23, 1.25], [6.05, 8.12, 3.83], [6.57, 2.15, 5.79], [8.62, 8.02, 2.63], [4.02, 1.43, 0.59], [3.07, 4.37, 9.47], [2.21, 10.44, 6.1], [6.8, 1.58, 0.49], [7.07, 10.7, 4.71]], "W": [[8.61, 8.18, 9.89], [4.02, 8.44, 4.0], [9.08, 4.92, 5.01], [2.38, 0.29, 11.02], [7.97, 0.21, 0.63], [5.79, 0.85, 4.89], [10.35, 1.0, 3.34]]}}, "density": {"method": "The volume that VASP's r²SCAN+rVV10 gave after the learned potential's quench.", "known_error": "It was 4% from the measured density (root mean square) in 45 oxide glasses and dense films.", "g_per_cm3": 7.09}, "thermal_conductivity": {"method": "Calculated by the harmonic theory of Allen and Feldman, in r²SCAN+rVV10 without spin, by our plane-wave PAW DFT code. That relaxed the cell's atoms again at its volume, to 0.003 eV/Å, and found its force constants by perturbation theory, at 500 eV and Γ. They were interpolated to 4×4×4 wavevectors, with the long-ranged forces of the Born charges. A mode's diffusivity sums its couplings to the others by the heat flux, and we gave that sum's delta function a Gaussian's standard deviation of 0.97 meV, which is four spacings of the lower half of the modes. The modes have Bose–Einstein statistics, and the structure is frozen at every temperature. Anharmonicity, the long free paths of sound waves, any electrons' heat and a film's interfaces are left out.", "known_error": "It usually reads low, and it failed its check on films. For about 55 bulk oxide glasses at room temperature, it gave a median 0.8 of the measured value, and 0.65 to 1.1 for eight in ten. About a quarter of those were measured as diffusivities, which we multiplied by our own heat capacities. For 19 oxide and nitride films the median was 0.8 too, but that range was 0.5 to 1.6, and it predicted the changes between one laboratory's films no better than assuming none. In–Zn and In–Ga–Zn oxides read 0.45 to 0.75, and no oxide of Hf or Zr could be checked. Other temperatures are nearly unchecked, and the cold values can be much lower still, as Si₃N₄'s was at 100 K.", "at_300_k_w_per_m_k": 0.707, "along_x_y_and_z_at_300_k_w_per_m_k": [0.68, 0.682, 0.758], "by_temperature_w_per_m_k": {"100 K": 0.406, "150 K": 0.526, "200 K": 0.609, "250 K": 0.667, "300 K": 0.707, "400 K": 0.755, "500 K": 0.782, "600 K": 0.798}}, "dielectric_response": {"method": "Perturbation theory in r²SCAN+rVV10 by our DFT code, on a shifted 2×2×2 mesh, with the ions' part from the harmonic modes at Γ. One soft mode can dominate that part in a cell.", "known_error": "These weren't themselves checked against measurements. In 356 oxide cells both constants were a median 2% above those of a method in VASP, whose static constant erred by about 25% against measured oxides. That one was 1.6 to 1.8 times too high for five of nine films with much La or Zr, and only 0.4 to 0.6 of the four highest measured constants, those of Nb₂O₅, SrTa₂O₆, LaLuO₃ and a bismuth borate.", "electronic_dielectric_constant": 4.53, "static_dielectric_constant": 21.1, "mean_born_charges_e": {"In": 3.4, "O": -2.19, "W": 6.14}}, "notes_on_the_results": {"remarks": ["1 of the 6 melts showed Bragg peaks at first, and ended amorphous only when cooled again, faster.", "1 of the 6 melts ended with crystallites or stacked layers, and is left out."]}, "run_times": ["r²SCAN+rVV10 relaxation, perturbation theory with a field and Allen–Feldman sums in our DFT code (103 atoms): 587 s on 16 vCPUs (AMD EPYC)."]}